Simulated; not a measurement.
{"formula": "CdCON2H4Cl2", "space_group": "P-1", "property": "Seebeck coefficient against doping and temperature", "of": {"carriers": "electrons"}, "method": {"name": "Boltzmann equation at a constant relaxation time, on HSE06's bands with spin–orbit coupling, as our own script fitted them to its levels and r²SCAN's", "program": "The DFT code and BoltzTraP2 26.3.1", "known_error": "In our only tests with gaps over 1 eV in r²SCAN, on three oxides and TiCoSb, whose gaps reach 2.2 eV, it fell short of all 14 measured coefficients, typically by a third. Our checks add no k-points between the lines that a note describes, so a value can occasionally be off by several times what they show, above all where many bands cross near an edge, as in a supercell."}, "notes": ["Each mass is that of one parabolic band with as many electrons and the same conductivity or Seebeck coefficient.", "The values without an axis are for grains of all orientations side by side. In so low a symmetry the axes are the conductivity's principal ones, which are found anew at each doping and temperature.", "While one sign of carrier conducts, the coefficient depends on how the relaxation time changes with energy, and not on its length. The second set of values has scattering in proportion to the density of states, which in doped crystals missed measurements by more, nearly always falling short, and sometimes had the wrong sign.", "The highest power factor is sought among the dopings of 10¹⁷ to 10²¹ per cm³ that give the coefficient the carriers' own sign, and leave the Fermi level within 0.5 eV of the gap.", "Doping only moves the Fermi level in the static crystal's bands, which is crude at 10²¹ per cm³. Phonon drag and polarons are left out, and whether the crystal can be so doped or so heated isn't calculated.", "The remaining notes are on the crystal's structure and ground state.", "The gap in r²SCAN+rVV10 is typically 20 to 30% too narrow, by our tests."], "values": {"net_doping_per_cm3": [1e+18, 1e+19, 1e+20, 1e+21], "seebeck_coefficient_microvolt_per_K": {"300 K": [-426, -233, -81, -14], "600 K": [-517, -321, -143, -28], "900 K": [-571, -373, -186, -43]}, "seebeck_coefficient_with_scattering_by_density_of_states_microvolt_per_K": {"300 K": [-378, -189, -49, -8], "600 K": [-464, -268, -94, -9], "900 K": [-513, -316, -131, -12]}, "seebeck_coefficient_by_axis_microvolt_per_K": {"best conducting": {"300 K": [-427, -235, -83, -25], "600 K": [-522, -326, -149, -46], "900 K": [-581, -384, -199, -63]}, "second": {"300 K": [-425, -233, -80, -1], "600 K": [-516, -319, -140, -5], "900 K": [-565, -368, -178, -14]}, "third": {"300 K": [-423, -231, -77, 5], "600 K": [-510, -314, -134, 3], "900 K": [-558, -360, -170, -6]}}, "conductivity_over_relaxation_time_1e18_per_ohm_m_s": {"300 K": [0.047, 0.47, 4.4, 26], "600 K": [0.044, 0.44, 4.1, 25], "900 K": [0.04, 0.4, 3.8, 24]}, "conductivity_over_relaxation_time_by_axis_1e18_per_ohm_m_s": {"best conducting": {"300 K": [0.061, 0.6, 5.8, 46], "600 K": [0.058, 0.58, 5.6, 45], "900 K": [0.055, 0.55, 5.4, 43]}, "second": {"300 K": [0.043, 0.43, 4.0, 19], "600 K": [0.04, 0.4, 3.7, 18], "900 K": [0.036, 0.36, 3.4, 17]}, "third": {"300 K": [0.037, 0.37, 3.3, 13], "600 K": [0.034, 0.33, 3.1, 12], "900 K": [0.03, 0.29, 2.7, 11]}}, "fermi_level_above_the_conduction_band_bottom_eV": {"300 K": [-0.06, 0.0, 0.12, 0.46], "600 K": [-0.18, -0.06, 0.1, 0.46], "900 K": [-0.33, -0.14, 0.07, 0.45]}, "conductivity_mass_in_electron_masses": {"300 K": [0.6, 0.6, 0.65, 1.1], "600 K": [0.64, 0.64, 0.68, 1.1], "900 K": [0.7, 0.7, 0.74, 1.2]}, "seebeck_mass_in_electron_masses": {"300 K": [0.59, 0.59, 0.61, 0.47], "600 K": [0.6, 0.6, 0.61, 0.47], "900 K": [0.61, 0.61, 0.61, 0.48]}, "highest_power_factor_over_relaxation_time_1e10_W_per_m_K2_s": {"300 K": 3.2, "600 K": 8.4, "900 K": 14}, "doping_at_that_power_factor_per_cm3": {"300 K": 4e+19, "600 K": 1e+20, "900 K": 2e+20}, "seebeck_coefficient_at_that_power_factor_microvolt_per_K": {"300 K": -135, "600 K": -140, "900 K": -155}, "gap_of_these_bands_eV": 5.26}, "structure": {"cell": {"a": 3.739, "b": 8.072, "c": 9.648, "alpha": 76.63, "beta": 85.81, "gamma": 83.45}, "sites": [["Cd", "2i", 0.2633, 0.3823, 0.1828], ["C", "2i", 0.3221, 0.9713, 0.3135], ["O", "2i", 0.2145, 0.1228, 0.3245], ["N", "2i", 0.2288, 0.8386, 0.4151], ["N", "2i", 0.4802, 0.0613, 0.8011], ["H", "2i", 0.0828, 0.8579, 0.5041], ["H", "2i", 0.3343, 0.7182, 0.4134], ["H", "2i", 0.3727, 0.182, 0.801], ["H", "2i", 0.3698, 0.964, 0.8697], ["Cl", "2i", 0.19, 0.695, 0.9894], ["Cl", "2i", 0.2933, 0.5015, 0.6816]], "relaxed_in": "r²SCAN+rVV10", "starting_structure": "a measured one from the Crystallography Open Database"}, "ground_state": {"method": "r²SCAN+rVV10", "program": "dft", "energy_above_hull_meV_per_atom": 11, "magnetic_order": "none"}, "notes_on_the_results": {"notes": ["The bands are r²SCAN's, corrected by a fit to HSE06's own levels at 41 k-points. Near the edges the fit misses a point that is left out of it by about 6 meV, on average.", "The bands have a gap of 5.26 eV, against a gap of 4.34 eV in r²SCAN with spin–orbit coupling.", "Within 0.3 eV of their bottom, the conduction bands have minima at Γ (one valley).", "The sums count the calculated bands' states within 1.2 eV of the band edges, with BoltzTraP2's limit on the Fermi function's argument (fd._FD_XMAX) set to 60. For the second set, our script finds the mean squared velocity at each energy in bins of 0.005 meV, on up to eight randomly shifted k-meshes.", "BoltzTraP2 interpolated the bands from 1,220 k-points that symmetry leaves distinct, and misses further points near the edges by about 1 meV. The crystal's lattice planes lie up to 9.4 Å apart, so each k-point near a band edge was put on a line of 16 across the zone, at right angles to those planes. As a check, the sums were repeated with lines of half as many, and with a Fourier series that is smoother from one line to the next, each time with other random shifts. That changes the given tables of Seebeck coefficients and conductivities by 1% or less, with a coefficient's size taken as at least 86 μV/K and at most 500."]}, "run_times": {"this_property": ["r²SCAN single point (22 atoms, 36 k-points): 17 s on 4 vCPUs (AMD EPYC).", "r²SCAN single point (22 atoms, 144 k-points): 12 s on 16 vCPUs (AMD EPYC).", "r²SCAN single point with band energies, 2 runs (22 atoms, 36 k-points): 7 s (bands at 29 k-points) and 14 s (bands at 131 k-points) on 16 vCPUs (AMD EPYC).", "r²SCAN+SOC single point with band energies, 5 runs (22 atoms, 36 k-points): from 11 s (bands at 27 k-points) to 44 s (bands at 102 k-points) on 16 vCPUs, summing to 2.1 min.", "Gaussian-process model of a hybrid's correction to the bands, 3 runs: 1 to 2 s each on 4 vCPUs (AMD EPYC), summing to 4 s.", "HSE06+SOC single point with band energies, 2 runs (22 atoms, 20 k-points, light settings): 2.9 min (bands at 12 k-points) and 4.2 min (bands at 18 k-points) on 16 vCPUs (Intel Xeon).", "r²SCAN+SOC single point with band energies, 8 runs (22 atoms, 36 k-points): from 38 s (bands at 127 k-points) to 2.3 min (bands at 126 k-points) on 16 vCPUs (Intel Xeon), summing to 14 min.", "BoltzTraP2, band interpolation and Boltzmann transport, 3 runs (22 atoms, 13 bands): from 37 s (612 irreducible k-points) to 45 s (1,220 irreducible k-points) on 4 vCPUs (AMD EPYC), summing to 2.1 min.", "BoltzTraP2, band interpolation and search for valleys (22 atoms, 13 bands, 216 irreducible k-points): 5 s on 4 vCPUs (AMD EPYC).", "Together these used 6.5 vCPU-hours."]}}